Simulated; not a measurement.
{"formula": "SrRuO3", "space_group": "C222_1", "property": "magnetic moments under pressure", "method": {"name": "r²SCAN, from cells of slightly less and more volume with the shape and atoms relaxed, at 0 K", "program": "dft", "known_error": "In our tests of r²SCAN on three strongly magnetic metals, the net moment's fall with pressure was within 12% of the measured one in two of them, but three times too small in YFe₂, and in 29 crystals whose d ln m/d ln V was 1 or more, another meta-GGA found no magnetic order in half, and typically differed by a factor of two in the rest."}, "notes": ["The remaining notes are on the crystal's structure and ground state.", "Without a U, r²SCAN can turn an insulating oxide or halide with moments into a metal.", "r²SCAN can give a metal moments that are too large, or that the real one lacks, and can choose the wrong order."], "caution": "Some of these results are doubtful; see the notes after them.", "structure": {"cell": {"a": 5.597, "b": 9.635, "c": 9.388}, "sites": [["Sr", "4a", 0.0328, 0, 0], ["Sr", "4b", 0, 0.3454, 0.25], ["Ru", "8c", 0.0365, 0.3309, 0.8828], ["O", "4a", 0.5765, 0, 0], ["O", "4b", 0, 0.8308, 0.25], ["O", "8c", 0.1731, 0.2492, 0.4723], ["O", "8c", 0.2368, 0.4104, 0.7231]], "relaxed_in": "r²SCAN", "starting_structure": "a calculated one from the Open Quantum Materials Database"}, "values": {"log_moment_slope_with_log_volume": 3.56, "hydrostatic_bulk_modulus_GPa": 116}, "measured": ["Measured on SrRuO3 (Pnma): bulk modulus 171.7 GPa (polycrystal, 97% dense, ultrasonic pulse-echo).", "Measured on SrRuO3 (Pnma): bulk modulus 171.5 GPa (polycrystal, speeds of sound).", "Measured on SrRuO3 (orthorhombic perovskite, Pnma): bulk modulus 192 GPa (powder, 300 K, high-pressure XRD equation of state)."], "ground_state": {"method": "r²SCAN", "program": "dft", "energy_above_hull_meV_per_atom": 27, "magnetic_order": "antiferromagnetic"}, "notes_on_the_results": {"notes": ["With 2% less and more volume (steps of 0.02 in ln V), and the shape and atoms relaxed, in the same magnetic order, the pressure changes by +2.53 and −2.11 GPa, which is a bulk modulus of 116 GPa. Each 1% of volume changes a by 0.37%, b by 0.31% and c by 0.33%.", "The integral of the spin density's size, which is 0.31 μB per atom, changes by −6.63% when squeezed and by +7.61% when stretched, so d ln m/d ln V is 3.56.", "Its elastic constants didn't settle whether the structure is mechanically stable, and these results are for it with its symmetry kept.", "The remaining notes are on the crystal's structure and ground state.", "The crystal lies 27 meV per atom above another structure of this formula, one from the Materials Project in space group Pnma.", "The ground state leaves out spin–orbit coupling, which is strong on Ru, and can change or remove the moments, and with them the order and any gap."]}, "run_times": {"this_property": ["r²SCAN relaxation in a fixed cell, 8 runs (20 atoms, 360 k-points, spin-polarised): from 92 s (2 steps) to 2.7 min (5 steps) on 16 vCPUs (AMD EPYC), summing to 17 min."]}}